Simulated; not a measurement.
{"formula": "Sc2In3", "space_group": "P4/m", "property": "magnetic ordering temperature, exchange couplings and magnons", "method": {"name": "r²SCAN linear response, with a classical Monte Carlo", "program": "The DFT code and UppASD 6.0.2"}, "notes": ["The spins are turned slightly, with all the electrons free to relax, and the energy is mapped on E = −Σ J e·e over pairs of unit vectors, so a positive J favours parallel spins.", "The model leaves out anisotropy, which can hold a collinear order against a small gain.", "The Curie–Weiss temperature is much rougher than an ordering temperature, and can have the wrong sign where couplings compete.", "A coupling's neighbours are the number of such pairs that an atom of its first site has, on average."], "caution": "Some of these results are doubtful; see the notes after them.", "structure": {"cell": {"a": 7.149, "c": 4.421}, "sites": [["Sc", "4j", 0.1967, 0.3762, 0], ["In", "1a", 0, 0, 0], ["In", "1d", 0.5, 0.5, 0.5], ["In", "4k", 0.104, 0.6841, 0.5]], "relaxed_in": "r²SCAN", "starting_structure": "a calculated one, made by putting other elements into a structure from the Materials Project or the Crystallography Open Database and relaxing it with the learned potential PET-OMat"}, "values": {"curie_temperature_K": null, "mean_field_temperature_K": null, "curie_weiss_temperature_K": 20, "model_keeps_the_order": false, "magnon_bandwidth_meV": null, "mean_spins_with_what_they_induce_μB": {"Sc": 0.16}, "chief_couplings": [{"pair": "Sc–Sc", "distance_Å": 3.32, "neighbours": 3, "J_meV": 1.79}, {"pair": "Sc–Sc", "distance_Å": 4.29, "neighbours": 2, "J_meV": -0.92}, {"pair": "Sc–Sc", "distance_Å": 4.42, "neighbours": 2, "J_meV": 0.36}, {"pair": "Sc–Sc", "distance_Å": 4.68, "neighbours": 1, "J_meV": -0.37}, {"pair": "Sc–Sc", "distance_Å": 6.07, "neighbours": 1, "J_meV": 1.11}, {"pair": "Sc–Sc", "distance_Å": 6.61, "neighbours": 2, "J_meV": 0.32}]}, "ground_state": {"method": "r²SCAN", "program": "dft", "energy_above_hull_meV_per_atom": 19, "magnetic_order": "ferromagnetic", "kind_of_order_is_decided_in_this_method": false}, "notes_on_the_results": {"notes": ["No d or f shell in it has a moment of over 0.25 μB, so the model takes the atoms with the largest moments for its spins. Such moments needn't act as rigid spins, so its temperatures may be far off.", "In this calculation it is a metal.", "All of one atom's couplings add up to: Sc +5.29 meV. The model fades them out between 12 and 24 Å, and each sum is of the faded ones, though the chief couplings are given whole.", "Cooled in UppASD, the model ends in a spiral with a period of about 12 Å, 0.31 meV per spin below this order. That gain is 10.6% of the cooled state's energy. In that state the Sc–Sc pairs at 3.32 Å that are parallel in this order have a mean cosine of +0.36, and the Sc–Sc pairs at 4.29 Å that are parallel in this order have a mean cosine of −0.88.", "In a classical Monte Carlo (UppASD) the cooled state orders at 11 K, against 23 K in mean field. Since that state isn't the collinear order that was calculated, neither of its temperatures is given as a value. Couplings from small turns may not hold so far from the calculated order, so they suggest only that turning some spins would lower it. Moments this small change their size as they turn, which the model leaves out, so the temperatures may be wrong by a factor of two or more.", "The response is on a k-mesh of 432 points, with a smearing of 0.1 eV.", "A metal's distant couplings converge slowly. In our test on 142 metals of up to 16 atoms, by the force theorem, a k-mesh 1.5 times as fine, with the couplings faded out by 36 Å, changed the mean-field temperature by a median 1%. It changed those stiffnesses and magnon speeds that we would give as values by a median 3%, and one in ten by over 14%, and it reversed the order's stability against small turns in 9 of the metals.", "The remaining notes are on the crystal's structure and ground state.", "The magnetic order is undecided, since the lowest states are too close to rank with confidence. DFT often gives a metal weak moments that the real one lacks, so this one's may not be real."]}, "run_times": {"this_property": ["r²SCAN single point (10 atoms, 72 k-points, spin-polarised, light settings): 8 s on 4 vCPUs (AMD EPYC).", "r²SCAN single point with exchange couplings (10 atoms, 432 k-points, spin-polarised): 25 min on 16 vCPUs (Intel Xeon).", "UppASD, classical Heisenberg Monte Carlo temperature scan with the model's ground state (4 spins and 2,050 couplings per cell, supercells of some thousands of spins): 7.8 min on 2 vCPUs (AMD EPYC).", "Together these used 6.9 vCPU-hours."]}}